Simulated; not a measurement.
{"formula": "HgCrIO6", "space_group": "P312", "property": "refractive index and optical absorption", "method": {"name": "r²SCAN by independent particles, moved to HSE06's gap, without excitons, local fields, phonons or spin–orbit coupling", "program": "dft", "known_error": "We have no test on magnets, and in our tests on 54 other crystals with direct gaps over 1.2 eV, it missed the refractive index measured below the gap by 3% on average."}, "notes": ["HSE06 can hold up moments and open a false gap in a compound that is really a metal, as many with one d electron or a mixed valence are.", "The onsets share the error of HSE06's gap. In our tests on 44 magnetic insulators of 3d metals, HSE06 missed the measured gap, mostly an edge of absorption, by 0.7 eV on average, and was usually too wide.", "The remaining notes are on the crystal's structure and ground state.", "r²SCAN can choose the wrong magnetic order, or give one to a crystal that really has none."], "caution": "Some of these results are doubtful; see the notes after them.", "structure": {"cell": {"a": 5.136, "c": 4.945}, "sites": [["Hg", "1a", 0, 0, 0], ["Cr", "1d", "1/3", "2/3", 0.5], ["I", "1f", "2/3", "1/3", 0.5], ["O", "6l", 0.3771, 0.0106, 0.7132]], "relaxed_in": "r²SCAN", "starting_structure": "a calculated one from the Alexandria database"}, "values": {"refractive_index_at_long_wavelengths": 2.15, "electronic_permittivity": 4.64, "refractive_index_at_589_nm": 2.27, "refractive_index_at_589_nm_by_polarisation": {"across c": 2.34, "along c": 2.14}, "birefringence_at_long_wavelengths": 0.139, "birefringence_at_589_nm": 0.203, "abbe_number": null, "onset_of_direct_absorption_at_1_per_μm_eV": 2.41, "onset_above_band_gap_eV": 0.52, "onset_of_direct_absorption_at_10_per_μm_eV": 3.79, "direct_absorption_at_589_nm_per_μm": 0.35, "efficiency_of_an_ideal_solar_cell_0.5_μm_thick_by_direct_absorption_percent": 13.0}, "ground_state": {"method": "r²SCAN", "program": "dft", "energy_above_hull_meV_per_atom": 46, "magnetic_order": "antiferromagnetic"}, "notes_on_the_results": {"notes": ["Every transition is moved up by 1.43 eV, which makes the least direct gap 2.03 eV, as in HSE06. The band gap in HSE06 is 1.90 eV, and without phonons nothing is absorbed between the two.", "The transition across r²SCAN's least direct gap is weak: its Kane energy 2|p|²/m is 0.04 eV, as a mean over polarisations (0.06 across c and 0.00 along c). The first transition at that point whose mean Kane energy is 1 eV or more lies 2.05 eV higher.", "Direct absorption that is under 1 per μm, but can still matter in a thick piece, begins at the least direct gap of 2.03 eV.", "Some polarisation reaches 1 per μm at 2.11 eV, and at 2.75 eV all of them do, a spread of 0.63 eV. By axis, it is first reached at 2.30 eV across c and 2.74 eV along c.", "Up to 9 eV, the mean ε₂, smoothed by 0.1 eV, has peaks of 4.5 at 6.9 eV and 4.4 at 7.9 eV.", "Light of 589 nm lies above the direct gap, so the index there is the real part of a complex one, which we haven't tested and which can change fast with the wavelength. The mean index rises by 0.0928 from 656 to 486 nm, for an Abbe number of 13.7, which doesn't count, since the crystal absorbs at or near those wavelengths.", "Sunlight (AM1.5G) offers 17.1 mA/cm² above the band gap of 1.90 eV, of which a film 500 nm thick on a mirror, with no reflection at its front, absorbs 8.9 by direct transitions. With only the radiative loss of a perfect absorber with that gap, a film's efficiency would be 13.0%. That is as uncertain as the absorption near the edge.", "The shift exceeds the gap that it corrects, so the strength of the absorption near the edge is uncertain. Where that absorption is strong, the index is uncertain too, even at long wavelengths. In a magnet one shift for all transitions is crude, and those within an ion's own shell, which colour many such crystals, are missing. Its magnetic order, with its orbitals, has less symmetry than the given structure, and so adds to any difference between polarisations. Domains, or warmth, would average that part out. If p, d or f levels of Hg and I form a band edge, spin–orbit coupling mixes them, which can brighten a weak or forbidden transition, though not one that parity forbids, and can shrink the spread between polarisations.", "The order of its spins splits polarisations that the given structure makes alike, so the spread of the onsets is unsure, and the birefringence may owe something to that order.", "The remaining notes are on the crystal's structure and ground state.", "A non-collinear magnetic order, of which none was calculated, is likely to be lower.", "Without a U, the gap in r²SCAN of a compound with moments on an open d shell can be several times too narrow."]}, "run_times": {"this_property": ["HSE06 single point with band energies (18 atoms, 36 k-points, bands at 6 k-points, spin-polarised): 2.3 min on 16 vCPUs (Intel Xeon).", "r²SCAN single point with independent-particle optics (18 atoms, 256 k-points, 148 bands, k·p interpolation between the k-points, spin-polarised): 99 s on 16 vCPUs (AMD EPYC).", "r²SCAN single point with independent-particle optics (18 atoms, 256 k-points, 1 k-point for the optics, 33 empty bands, spin-polarised): 62 s on 16 vCPUs (Intel Xeon).", "Together these used 79 vCPU-minutes."]}}